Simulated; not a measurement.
{"formula": "Tl2HgSnBr4", "space_group": "C2/m", "property": "orbital make-up of the electronic states", "method": {"name": "r²SCAN+rVV10, with Löwdin's projections of the states", "program": "our DFT code", "known_error": "In our tests on 61 crystals, our DFT code and VASP agreed within 0.05 eV on a centre and 1 point on a share nine times in ten, but another choice of orbitals often changes a share by 10 to 60% of itself, and typically moves a centre by 0.1 eV, or by 0.3 for an early metal's d and 0.7 for a metal's p."}, "notes": ["Our DFT code projects the states on free atoms' orbitals, made orthogonal by Löwdin's method, and our own script averages over energy, so counts and shares are approximate.", "A shell's centre is the mean energy of the middle 80% of its filled states, over all its element's atoms, and its marks are the means around their 10% and 90% points. Its count includes its share of the bonds, so a formally empty shell has one too.", "Energies are from the valence-band top, and states are counted down to −17 eV. A shell may have gaps between its marks, so its centre is a mean and needn't be a level. Weight in a distant band can pull a mark far out, and the centre too.", "The shares of the highest filled and the lowest empty state are means over any states that are degenerate with them. Those within 0.3 eV can differ, since a flatter band nearby can outweigh that state.", "The rest of the states lies in shells that aren't named, such as most elements' outer s, or in no orbital, as between the atoms. Most metals' empty p shells aren't projected on, so their neighbours' counts and shares take in part of that weight.", "These states are calculated without spin–orbit coupling, which would split Br 4p, Hg 5d, Sn 5p and Tl 6p.", "The remaining notes are on the crystal's structure and ground state.", "Without spin–orbit coupling, the gap in r²SCAN+rVV10 of a halide of Tl or Pb is typically about 10% too narrow.", "With spin–orbit coupling a gap in r²SCAN+rVV10 is usually too narrow, so it needn't be nearer the real one than the gap without."], "values": {"filled_shells": {"Tl 6s": {"electrons_per_atom": 2.0, "centre_eV": -4.21, "lower_mark_eV": -5.9, "upper_mark_eV": -1.0}, "Tl 6p": {"electrons_per_atom": 1.0, "centre_eV": null, "lower_mark_eV": null, "upper_mark_eV": -1.3}, "Hg 5d": {"electrons_per_atom": 10.0, "centre_eV": -5.41, "lower_mark_eV": -5.8, "upper_mark_eV": -5.1}, "Sn 5s": {"electrons_per_atom": 2.0, "centre_eV": -5.1, "lower_mark_eV": -7.2, "upper_mark_eV": -0.3}, "Sn 5p": {"electrons_per_atom": 1.4, "centre_eV": null, "lower_mark_eV": null, "upper_mark_eV": -2.4}, "Br 4p": {"electrons_per_atom": 5.4, "centre_eV": -2.38, "lower_mark_eV": -4.4, "upper_mark_eV": -1.0}}, "shares_within_0.3_eV_of_the_valence_band_top_percent": {"Br 4p": 60, "Sn 5s": 22, "Tl 6s": 9, "Tl 6p": 2, "Sn 5p": 1, "the rest": 7}, "shares_within_0.3_eV_of_the_conduction_band_bottom_percent": {"Tl 6p": 54, "Sn 5p": 22, "Br 4p": 6, "Tl 6s": 2, "the rest": 16}, "shares_of_the_highest_filled_state_percent": {"Br 4p": 65, "Sn 5s": 24, "Tl 6s": 8, "the rest": 3}, "shares_of_the_lowest_empty_state_percent": {"Tl 6p": 69, "Sn 5p": 8, "Br 4p": 4, "Tl 6s": 2, "the rest": 18}}, "structure": {"cell": {"a": 13.155, "b": 4.492, "c": 9.346, "beta": 111.35}, "sites": [["Tl", "4i", 0.3128, 0, 0.8002], ["Hg", "2a", 0, 0, 0], ["Sn", "2d", 0, 0.5, 0.5], ["Br", "4i", 0.1266, 0, 0.4334], ["Br", "4i", 0.3525, 0, 0.176]], "relaxed_in": "r²SCAN+rVV10", "starting_structure": "a calculated one from the Alexandria database"}, "ground_state": {"method": "r²SCAN+rVV10", "program": "our DFT code", "energy_above_hull_meV_per_atom": 43, "magnetic_order": "none"}, "notes_on_the_results": {"notes": ["Part of Tl 6p lies far down, among the s bands, which pull its lower mark down to −14.4 eV, and can pull its centre too, which comes out at −4.10 eV, so neither is given as a value.", "Part of Sn 5p lies far down, among the s bands, which pull its lower mark down to −14.1 eV, and can pull its centre too, which comes out at −4.36 eV, so neither is given as a value."]}, "run_times": {"this_property": ["Our DFT code, r²SCAN+rVV10 single point with density of states (8 atoms, 108 k-points, 1,183-point k-mesh for the density of states): 40 s on 16 vCPUs (Intel Xeon)."]}}